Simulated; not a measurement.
{"formula": "LaAl3H12", "space_group": "R-3m", "property": "effective masses", "method": {"name": "r²SCAN without spin–orbit coupling or phonons, as the bare bands' conductivity masses, averaged over each edge's carriers at 300 K", "program": "The DFT code and BoltzTraP2 26.3.1", "known_error": "In our tests against HSE06 with spin–orbit coupling, r²SCAN's mean masses were 8% off for the electrons of 12 semiconductors and 13% off for the holes of nine, which were mostly too light."}, "notes": ["A carrier's mass is the harmonic mean over directions.", "The distance to the next band is the least at one k-point, among the states within 0.1 eV of the edge.", "Coordinates of k are in the reciprocal axes of the conventional cell.", "The remaining notes are on the crystal's structure and ground state.", "The gap in r²SCAN is typically 20 to 30% too narrow, by our tests."], "values": {"electron_mass_mₑ": 2.0, "electron_masses_by_direction_mₑ": {"in the ab plane": 1.6, "along c": 3.7}, "electron_density_of_states_mass_mₑ": 5.6, "effective_density_of_conduction_states_at_300_K_per_cm3": 3.3e+20, "conduction_bottom_at": "zone-boundary point k = (0.5, 0, 0.5)", "distance_to_the_next_conduction_band_eV": 0.27, "hole_mass_mₑ": 1.2, "hole_masses_by_direction_mₑ": {"in the ab plane": 1.5, "along c": 0.84}, "hole_density_of_states_mass_mₑ": 3.2, "effective_density_of_valence_states_at_300_K_per_cm3": 1.5e+20, "valence_top_at": "zone-boundary point k = (0, 0.5, 1)", "distance_to_the_next_valence_band_eV": 0.0}, "structure": {"cell": {"a": 6.81, "c": 14.786}, "sites": [["La", "3a", 0, 0, 0], ["Al", "9d", 0.5, 0, 0.5], ["H", "18h", 0.117, 0.883, 0.1398], ["H", "18h", 0.1438, 0.8562, 0.7237]], "relaxed_in": "r²SCAN", "starting_structure": "a calculated one from the Alexandria database"}, "ground_state": {"method": "r²SCAN", "program": "dft", "energy_above_hull_meV_per_atom": 50, "magnetic_order": "none"}, "run_times": {"this_property": ["r²SCAN single point with band energies, 2 runs (16 atoms, 4×4×4 k-mesh): 5 s (bands at 1 k-point) and 8 s (bands at 44 k-points) on 4 vCPUs.", "r²SCAN single point with band energies, 4 runs (16 atoms, 4×4×4 k-mesh): from 4 s (bands at 259 k-points) to 7 s (bands at 320 k-points) on 16 vCPUs (Intel Xeon), summing to 22 s.", "BoltzTraP2, band interpolation and Boltzmann transport (16 atoms, 6 bands, 518 irreducible k-points): 6 s on 4 vCPUs (AMD EPYC).", "Together these used 7.1 vCPU-minutes."]}}